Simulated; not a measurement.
{"formula": "In2TeSe2", "space_group": "I4_1md", "property": "band gap under pressure", "method": {"name": "r²SCAN+rVV10, from cells of slightly less and more volume with the shape and atoms relaxed, at 0 K", "program": "dft", "known_error": "In our tests of r²SCAN on nine mostly stiff crystals without moments, the gap's dE/d ln V was on average 1.0 eV from the measured one and its dE/dP 7 meV per GPa, though a soft crystal's error per GPa can be many times that."}, "notes": ["The slopes leave out spin–orbit coupling, which can change them.", "The remaining notes are on the crystal's structure and ground state.", "The gap in r²SCAN+rVV10 is typically 20 to 30% too narrow, by our tests.", "With spin–orbit coupling a gap in r²SCAN+rVV10 is usually too narrow, so it needn't be nearer the real one than the gap without."], "caution": "Some of these results are doubtful; see the notes after them.", "values": {"gap_slope_with_pressure_meV_per_GPa": 6.0, "gap_slope_with_log_volume_eV": -0.11, "least_direct_gap_slope_with_log_volume_eV": -0.11, "hydrostatic_bulk_modulus_GPa": 17.9}, "structure": {"cell": {"a": 7.698, "c": 11.449}, "sites": [["In", "8b", 0, 0.23, 0], ["Te", "4a", 0, 0, 0.5946], ["Se", "8b", 0, 0.2457, 0.2263]], "relaxed_in": "r²SCAN+rVV10", "starting_structure": "a calculated one, made by putting other elements into a structure from the Materials Project or the Crystallography Open Database and relaxing it with the learned potential PET-OMat"}, "ground_state": {"method": "r²SCAN+rVV10", "program": "dft", "energy_above_hull_meV_per_atom": 7, "band_gap_eV": 1.76, "band_gap_with_spin_orbit_eV": 1.61, "magnetic_order": "none"}, "notes_on_the_results": {"notes": ["With 2% less and more volume (steps of 0.02 in ln V), and the shape and atoms relaxed, the pressure changes by +0.38 and −0.34 GPa, which is a bulk modulus of 17.9 GPa. Each 1% of volume changes a by 0.30% and c by 0.40%.", "The r²SCAN+rVV10 gap changes by −1 meV when squeezed and by −6 meV when stretched, so dE/d ln V is −0.11 eV and dE/dP is 6.0 meV per GPa. The two sides differ, so that slope is rough.", "The gap stays direct, so the least direct gap has nearly the same slope.", "A slope of under 1 eV in the volume is within the method's error, so even its sign is unsure."]}, "run_times": {"this_property": ["r²SCAN+rVV10 relaxation in a fixed cell, 5 runs (10 atoms, 5×5×5 k-mesh): from 20 s (1 step) to 64 s (5 steps) on 16 vCPUs, summing to 3.5 min.", "r²SCAN+rVV10 single point with band energies, 3 runs (10 atoms, 3×3×3 k-mesh, bands at 32 k-points): 26 to 55 s each on 4 vCPUs, summing to 2.1 min.", "Together these used 65 vCPU-minutes."]}}